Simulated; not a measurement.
{"formula": "Ba2BiInSe5", "space_group": "Cmc2_1", "property": "lattice thermal conductivity", "of": {"temperature_K": 300}, "method": {"name": "the phonons' Boltzmann equation with three-phonon, four-phonon and isotope scattering, and wave-like tunnelling between branches, on forces from r²SCAN+rVV10", "program": "The DFT code, phono3py 4.13 and FourPhonon 1.3, with our own scripts for the force constants", "known_error": "In our test of r²SCAN near 300 K on 44 crystals that are bonded in three dimensions, it lay typically 13% above single crystals' measured values and 50% above polycrystals', and one in ten was off by a factor of 2."}, "notes": ["The conductivity is a mean over directions, for the perfect lattice as it is at 0 K, whether or not that survives to this temperature.", "The force constants were fitted to the forces in 78 randomly displaced supercells, with Born charges found by perturbation theory with r²SCAN.", "The strongest bonds set the cubic forces' share, which says little of a loosely held atom.", "The carriers' medians are weighted by the heat that each mode carries, and that of the free path needn't be the product of the other two. These medians follow whichever modes still carry the heat, so more scattering can raise them.", "The carriers' speed along a direction is only its part that way, and the figures that name no direction are of the mean.", "Branches are counted from the lowest at each wavevector.", "The phonons' mesh has 390 wavevectors, and a listed mode's share of the heat is that of all its equivalent wavevectors together. The modes nearest Γ also stand for the longer waves that the mesh misses, so their shares, and those of the lowest frequencies, depend on the mesh.", "Tunnelling between branches is in the conductivity, and is left out of the shares of the heat and of the medians.", "An element's sites are numbered in the order in which the structure lists them.", "Wavevectors q are in the reciprocal axes of the conventional cell.", "The vibrations are calculated without spin–orbit coupling, which can shift them with such heavy atoms."], "caution": "The crystal's structure or ground state is in some doubt; see the notes after the results.", "structure": {"cell": {"a": 4.325, "b": 19.093, "c": 13.23}, "sites": [["Ba", "4a", 0, 0.1134, 0], ["Ba", "4a", 0, 0.129, 0.3735], ["Bi", "4a", 0, 0.2163, 0.6632], ["In", "4a", 0, 0.442, 0.2438], ["Se", "4a", 0, 0.045, 0.6322], ["Se", "4a", 0, 0.2847, 0.0177], ["Se", "4a", 0, 0.3125, 0.32], ["Se", "4a", 0, 0.3585, 0.6843], ["Se", "4a", 0, 0.4957, 0.914]], "relaxed_in": "r²SCAN+rVV10", "starting_structure": "a measured one from the Crystallography Open Database"}, "values": {"conductivity_W_per_m_K": 1.2, "conductivity_by_axis_W_per_m_K": {"a": 2.1, "b": 0.72, "c": 0.87}, "isotopically_pure_conductivity_W_per_m_K": 1.3, "conductivity_in_100_nm_grains_W_per_m_K": 0.97, "conductivity_by_axis_within_one_100_nm_grain_W_per_m_K": {"a": 1.7, "b": 0.53, "c": 0.66}, "frequency_below_which_heat_is_carried_in_100_nm_grains_cm-1": {"50%": 38, "90%": 98}, "percent_of_heat_by_the_lowest_three_branches_in_100_nm_grains": 52, "lattice_thermal_diffusivity_mm2_per_s": 0.93, "isochoric_heat_capacity_MJ_per_m3_K": 1.33, "heat_carriers": {"median_free_path_nm": 19, "median_speed_km_per_s": 1.5, "median_lifetime_ps": 11, "percent_of_heat_capacity_that_carries_half_the_heat": 1.2}, "heat_carriers_along_the_best_direction": {"median_speed_km_per_s": 1.3, "median_lifetime_ps": 9.7, "percent_of_heat_capacity_that_carries_half_the_heat": 1.4}, "heat_carriers_along_the_worst_direction": {"median_speed_km_per_s": 1.2, "median_lifetime_ps": 20, "percent_of_heat_capacity_that_carries_half_the_heat": 0.19}, "frequency_below_which_heat_is_carried_cm-1": {"50%": 31, "90%": 83}, "percent_of_heat_by_frequency_cm-1": {"0 to 20": 26, "20 to 40": 36, "40 to 60": 18, "60 to 80": 8, "80 to 100": 4, "100 to 120": 2, "120 to 140": 1, "over 140": 5}, "percent_of_heat_by_branch": {"1": 24, "2": 19, "3": 18, "4": 6, "5": 3, "6": 3, "7 to 54": 26}, "modes_that_carry_the_most_heat": [{"branch": 3, "at": "q = (1/13, 0, 0)", "equivalent_wavevectors": 2, "frequency_cm-1": 21, "speed_km_per_s": 3.5, "lifetime_ps": 35, "percent_of_heat": 3.1}, {"branch": 1, "at": "q = (1/13, 0, 1/5)", "equivalent_wavevectors": 4, "frequency_cm-1": 13, "speed_km_per_s": 1.8, "lifetime_ps": 82, "percent_of_heat": 2.9}, {"branch": 3, "at": "q = (0, 0, 1/5)", "equivalent_wavevectors": 2, "frequency_cm-1": 15, "speed_km_per_s": 2.9, "lifetime_ps": 48, "percent_of_heat": 2.3}, {"branch": 3, "at": "q = (1/13, 1/3, 0)", "equivalent_wavevectors": 4, "frequency_cm-1": 28, "speed_km_per_s": 3.2, "lifetime_ps": 18, "percent_of_heat": 2.2}, {"branch": 3, "at": "q = (0, 1/3, 1/5)", "equivalent_wavevectors": 4, "frequency_cm-1": 24, "speed_km_per_s": 2.9, "lifetime_ps": 22, "percent_of_heat": 2.1}, {"branch": 1, "at": "q = (1/13, 1/3, 1/5)", "equivalent_wavevectors": 8, "frequency_cm-1": 16, "speed_km_per_s": 1.8, "lifetime_ps": 30, "percent_of_heat": 2.0}, {"branch": 3, "at": "q = (0, 1/3, 0)", "equivalent_wavevectors": 2, "frequency_cm-1": 17, "speed_km_per_s": 2.9, "lifetime_ps": 32, "percent_of_heat": 1.9}, {"branch": 2, "at": "q = (0, 1/3, 0)", "equivalent_wavevectors": 2, "frequency_cm-1": 11, "speed_km_per_s": 1.9, "lifetime_ps": 67, "percent_of_heat": 1.7}], "heat_capacity_weighted_anharmonic_linewidth_percent_of_frequency": 2.2, "cubic_forces_at_classical_thermal_displacements_percent_of_harmonic": 22, "four_phonon_percent_of_heat_carrying_phonons_scattering": 8, "tunnelling_percent_of_conductivity": 11}, "ground_state": {"method": "r²SCAN+rVV10", "program": "dft", "energy_above_hull_meV_per_atom": 0, "magnetic_order": "none"}, "notes_on_the_results": {"notes": ["The conductivity would be 9% higher without four-phonon scattering, and 1% lower in the relaxation-time approximation.", "Our own correction for the longest sound waves, which phono3py's mesh samples poorly, gives 11% of the conductivity.", "The grains' walls are taken to scatter every phonon. The conductivity in grains includes 0.14 W/(m K) of tunnelling, which was calculated again with the walls' scattering added to the modes' widths. The values by axis within one grain include tunnelling.", "Tunnelling isn't calculated again for the mean values without four-phonon scattering and with one isotope of each element, but is held at 0.14 W/(m K).", "By the fitted force constants, the lowest optical mode at Γ is 32 cm⁻¹, with 44% of its kinetic energy on Se (19% on Se1), 29% on Bi, 14% on In and 13% on Ba; and the lowest mode of the waves that double the cell, at q = (0, 0, 1/2), is 21 cm⁻¹, moving the atoms mostly along b, with 38% of its kinetic energy on Se, 27% on Ba (15% on Ba2 and 12% on Ba1), 22% on Bi and 12% on In. Under 40 cm⁻¹ the fit can be off by tens of cm⁻¹, and can hide a weak instability. A mode can be low because its atoms are heavy, so these shares needn't show which atom is held most loosely.", "A separate calculation of its harmonic spectrum, by frozen waves, found no imaginary mode at its own wavevectors.", "The remaining notes are on the crystal's structure and ground state.", "Spin–orbit coupling narrows the gap in r²SCAN+rVV10 little, if at all. In our tests on such compounds of Pb, Bi or Po, that gap was typically 20 to 30% narrower than HSE06's, which may itself be too wide."]}, "run_times": {"this_property": ["Drawing of randomly displaced supercells: 1 s on 4 vCPUs (AMD EPYC).", "r²SCAN+rVV10 single point, 82 runs: from 9 s (54 atoms, 4 k-points) to 68 s (90 atoms, 8 k-points) on 16 vCPUs (AMD EPYC), summing to 37 min.", "r²SCAN DFPT permittivity and Born charges with their ground state (18 atoms, 40 k-points, further k-points of its own for the field's response): 96 s on 16 vCPUs (AMD EPYC).", "phono3py and FourPhonon, phonon Boltzmann transport with three-phonon scattering and randomly sampled four-phonon processes, after a fit of force constants to given forces (18 atoms, 390 three-phonon q-points): 4.4 min on 16 vCPUs (Intel Xeon).", "Together these used 11 vCPU-hours."]}}